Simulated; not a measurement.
{"formula": "BaAu2Bi2", "space_group": "P4/nmm", "property": "plasma frequency and Fermi velocity", "method": {"name": "r²SCAN+rVV10", "program": "The DFT code and BoltzTraP2 26.3.1", "known_error": "In our tests on 28 metals, its plasma frequencies missed the measured ones by 13% in the median and were mostly too high, most of all in the magnets Fe and FeSn, at 1.7 and 2.6 times the measured."}, "notes": ["BoltzTraP2 interpolated the bands from 1176 irreducible k-points. The sums over the Fermi surface are at 300 K, without spin–orbit coupling. The plasma frequency is Drude's, unscreened. All electrons are taken to have one mean free path λ, which isn't calculated. Correlations that make electrons heavier are left out."], "structure": {"origin_choice": 2, "cell": {"a": 5.019, "c": 11.336}, "sites": [["Ba", "2c", 0.25, 0.25, 0.2343], ["Au", "2a", 0.75, 0.25, 0], ["Au", "2c", 0.25, 0.25, 0.6313], ["Bi", "2b", 0.75, 0.25, 0.5], ["Bi", "2c", 0.25, 0.25, 0.8753]], "relaxed_in": "r²SCAN+rVV10", "starting_structure": "a calculated one from the Open Quantum Materials Database"}, "values": {"plasma_frequency_eV": 4.11, "rms_fermi_velocity_1e5_m_per_s": 6.78, "resistivity_times_mean_free_path_1e-16_ohm_m2": 21.7, "lowest_plasma_frequency_eV": 2.27, "highest_plasma_frequency_eV": 4.76, "resistivity_times_mean_free_path_along_best_axis_1e-16_ohm_m2": 16.7, "resistivity_times_mean_free_path_along_worst_axis_1e-16_ohm_m2": 54.9}, "ground_state": {"method": "r²SCAN+rVV10", "program": "dft", "energy_above_hull_meV_per_atom": 12, "magnetic_order": "none"}, "notes_on_the_results": {"notes": ["The plasma frequency is 4.76 eV in the ab plane and 2.27 along c, with a root mean square of 4.11. On their own k-mesh, these sums have 0.40 states per eV and atom at the Fermi level.", "The resistivity times λ is 16.7 × 10⁻¹⁶ Ω m² in the ab plane and 54.9 along c, with a harmonic mean of 21.7.", "The remaining notes are on the crystal's structure and ground state.", "The crystal lies 12 meV per atom above another structure of this formula, one built by analogy in space group P2_1/m."]}, "run_times": {"this_property": ["r²SCAN+rVV10 single point with band energies, 9 runs (10 atoms, 192 k-points): from 6 s (bands at 192 k-points) to 94 s (bands at 320 k-points) on 16 vCPUs, summing to 4.5 min.", "BoltzTraP2, band interpolation and Boltzmann transport, 5 runs (10 atoms, 5 bands): from 3 s (192 irreducible k-points) to 15 s (1,176 irreducible k-points) on 4 vCPUs (AMD EPYC), summing to 34 s.", "Together these used 74 vCPU-minutes."]}}